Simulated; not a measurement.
{"formula": "Cm2O2(CN2)", "space_group": "P-3m1", "property": "Bader charges", "method": {"name": "r²SCAN, with Bader's analysis of the density", "program": "our DFT code", "known_error": "In our tests on over 100 crystals, our DFT code's and VASP's mean charges of an element differed by 0.01 e in the median, and by about 0.3 e at most, in perchlorates, where our DFT code's match a calculation with all the electrons."}, "notes": ["A Bader charge is not an oxidation state: in a salt it's usually smaller, and in an alloy it also counts how the atoms share the space.", "Our own script averages the atoms' charges, and gives any maximum of the density on a bond between two like atoms of a non-metal or metalloid to those atoms.", "The values leave out spin–orbit coupling.", "The remaining notes are on the crystal's structure and ground state.", "Nearly all the compounds of Cm from which the hull is built are copies of like elements' compounds, so a missing competing phase is likelier than usual.", "The gap in r²SCAN is typically 20 to 30% too narrow, by our tests.", "With spin–orbit coupling a gap in r²SCAN is usually too narrow, so it needn't be nearer the real one than the gap without.", "r²SCAN can choose the wrong magnetic order, or give one to a crystal that really has none."], "values": {"mean_charges_e": {"Cm": 2.1, "C": 1.73, "O": -1.34, "N": -1.63}, "mean_basin_volumes_Å3": {"Cm": 17.9, "C": 8.0, "O": 13.5, "N": 18.0}}, "structure": {"cell": {"a": 3.859, "c": 8.29}, "sites": [["Cm", "2d", "1/3", "2/3", 0.3192], ["C", "1a", 0, 0, 0], ["O", "2d", "1/3", "2/3", 0.6021], ["N", "2c", 0, 0, 0.1482]], "relaxed_in": "r²SCAN", "starting_structure": "a calculated one, made by putting other elements into a structure from the Materials Project or the Crystallography Open Database, with its cell estimated from like compounds, by learned potentials and a fit to DFT's volumes"}, "ground_state": {"method": "r²SCAN", "program": "our DFT code", "energy_above_hull_meV_per_atom": 0, "magnetic_order": "antiferromagnetic"}, "run_times": {"this_property": ["Our DFT code, r²SCAN single point with Bader charges (14 atoms, 288 k-points, spin-polarised): 33 s on 16 vCPUs (Intel Xeon)."]}}